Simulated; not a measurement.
{"formula": "VNi2Al3", "space_group": "P4/mmm", "property": "plasma frequency and Fermi velocity", "method": {"name": "r²SCAN", "program": "The DFT code and BoltzTraP2 26.3.1", "known_error": "In our tests on 28 metals, its plasma frequencies missed the measured ones by 13% in the median and were mostly too high, most of all in the magnets Fe and FeSn, at 1.7 and 2.6 times the measured."}, "notes": ["BoltzTraP2 interpolated the bands from 355 irreducible k-points. The sums over the Fermi surface are at 300 K, without spin–orbit coupling. The plasma frequency is Drude's, unscreened. All electrons are taken to have one mean free path λ, which isn't calculated. Correlations that make electrons heavier are left out.", "These are the figures of the magnetic order that is given, and can change much with that order."], "caution": "The crystal's structure or ground state is in some doubt; see the notes after the results.", "values": {"plasma_frequency_eV": 3.64, "rms_fermi_velocity_1e5_m_per_s": 4.51, "resistivity_times_mean_free_path_1e-16_ohm_m2": 17.6, "lowest_plasma_frequency_eV": 2.77, "highest_plasma_frequency_eV": 4.01, "resistivity_times_mean_free_path_along_best_axis_1e-16_ohm_m2": 14.2, "resistivity_times_mean_free_path_along_worst_axis_1e-16_ohm_m2": 33.8}, "structure": {"cell": {"a": 2.797, "c": 9.739}, "sites": [["V", "1a", 0, 0, 0], ["Ni", "2g", 0, 0, 0.3482], ["Al", "1d", 0.5, 0.5, 0.5], ["Al", "2h", 0.5, 0.5, 0.1973]], "relaxed_in": "r²SCAN", "starting_structure": "a calculated one from the Alexandria database"}, "ground_state": {"method": "r²SCAN", "program": "dft", "energy_above_hull_meV_per_atom": 22, "magnetic_order": "antiferromagnetic"}, "notes_on_the_results": {"notes": ["The plasma frequency is 4.01 eV in the ab plane and 2.77 along c, with a root mean square of 3.64. On their own k-mesh, these sums have 0.32 states per eV and atom at the Fermi level.", "The resistivity times λ is 14.2 × 10⁻¹⁶ Ω m² in the ab plane and 33.8 along c, with a harmonic mean of 17.6.", "The remaining notes are on the crystal's structure and ground state.", "Only some starts reach its moments, and DFT often gives such a metal moments that the real one lacks, so this one's may not be real."]}, "run_times": {"this_property": ["r²SCAN single point with band energies, 5 runs (12 atoms, 588 k-points, spin-polarised): from 11 s (bands at 60 k-points) to 21 s (bands at 320 k-points) on 16 vCPUs (AMD EPYC), summing to 79 s.", "BoltzTraP2, band interpolation and Boltzmann transport, 3 runs (12 atoms, 12 bands): from 5 s (60 irreducible k-points) to 7 s (355 irreducible k-points) on 4 vCPUs (Intel Xeon), summing to 18 s.", "Together these used 22 vCPU-minutes."]}}